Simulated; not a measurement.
{"series": "S on the O site of amorphous HfO₂ in a stack of amorphous HfO₂ on monolayer MoS₂, by its depth at interface 1, monolayer MoS₂ under amorphous HfO₂", "what_changes": "its depth, and with it the local bonds and strain, and the potential of any built-in field, which in a glass is an accident of this small cell", "about": "These values are gathered from the members' own records, and the series may have further members that aren't given here. A pair of members is compared in the methods that have both. The methods disagree on it if two put it in opposite orders, each by more than any stated margin, and it's otherwise too close to tell if one is within that margin. Signs are counted likewise. A percentage is null where the mean size is within the margin. Agreement between methods doesn't show that they're right.", "quantities": [{"quantity": "the level +6/+5, in eV over the valence edge of monolayer MoS₂", "methods_and_checks": ["Plane-wave PAW DFT, with waves that fade out about a cutoff of 510 eV and end at 561, the one k-point (¼, ¼, ¼) and 0.01 eV of Gaussian smearing. The meta-GGA r²SCAN and the screened hybrid HSE06 each relaxed all the atoms, at a fixed lattice. In this stack r²SCAN has rVV10 and HSE06 has D3(BJ), and the others have no dispersion. In the model that corrects for periodic images, the sheet has its bulk crystal's permittivities over one layer's spacing, and a further 0.6 Å of vacuum, with smoothed edges, parts it from the insulator on each side. That width was fitted to the far atoms' potentials in 58 charged states of such stacks with glasses, and in five with h-BN. Each cell is a periodic stack of 200 to 350 atoms or so, and a charge's images are corrected for in a model of layered dielectrics. Each charge has the lowest form that a search found near that site with the charge kept at the defect. Where a level lies outside the stack's gap, one of its charges is only metastable, and may lie several eV over a form that gives its carrier to the bands. A layer's band edges are calculated apart, in the same functional on a k-mesh, and lined up by the potential at its inner atoms. They are the bulk material's, and lack a thin layer's confinement, though a monolayer's are those of the lone sheet. A crystal's have r²SCAN's shift from spin–orbit coupling, which nothing else has, and a glass's lie in the tails of its bands. Against 10 measured levels of dangling bonds at Si and SiC under SiO₂, HSE06 was 0.58 eV off on average (28% of the gap). That failed our check, as it did no better between like cases than predicting no change. On Si its +1/0 levels were on average 0.31 eV too low (28%), and its 0/−1 levels 0.13 eV too high (12%). On SiC those of a C adatom over a second-layer C, which may not be the measured centre, were 2.01 eV too high (62%). Against 46 measured levels of main-group defects in bulk crystals, placed in the middle of such stacks' channels, HSE06 gave a value for 43, and was 0.13 eV off on average (7% of the gap). That missed our marks, but beat predicting no change between like cases. Against 24 measured levels of transition metals placed likewise, HSE06 was 0.18 eV off on average (13% of the gap). That passed our check. Against 9 measured levels in insulators, which are less surely assigned, HSE06 gave a value for 7, and was 0.54 eV off on average (8% of the insulator's calculated gap), mostly too low. That missed our marks, but beat predicting no change between like cases. Against 36 measured valence offsets at insulators, HSE06 was 0.73 eV off on average (36% of their size), mostly too low. That missed our marks, but beat predicting no change between like cases. HSE06's isotropic hyperfine couplings were a median of 22% from 9 measured ones. That missed our marks, but beat predicting no change between like cases."], "members": [{"member": "0.7 Å into the amorphous HfO₂ from interface 1, monolayer MoS₂ under amorphous HfO₂ (at O160, which was bonded to two Hf)", "note": "In HSE06 these two charges are never the lowest together. In HSE06 these atoms have left their sites in the clean stack, by up to 1.9 Å: in charge +6, S199, Hf69, Hf75, O98 and O190; in charge +5 and +4, S199, Hf69 and Hf75. The energies and levels of such a charge include that rearrangement. In charge +6 and +2 the atoms ended in different forms in HSE06 and r²SCAN, so part of their difference is one of structure. In HSE06's charge +6 and +2 the stack has rebonded well beyond the defect, and an atom over 5 Å away has moved by over 1 Å. Its energy and levels include that rearrangement. In HSE06's charge +2 and +1 the whole sheet has slid along the film, as only so small a cell allows. That is in its energy. In HSE06's charge +6, +5, +4, +2 and +1 the atoms that have moved or rebonded reach nearly or right across the cell, so that form may need its own periodic images. ", "HSE06": 1.65, "HISS": 1.67, "TASK": 1.36}, {"member": "1.2 Å into the amorphous HfO₂ from interface 1, monolayer MoS₂ under amorphous HfO₂ (at O124, which was bonded to three Hf)", "note": "In HSE06 these atoms have left their sites in the clean stack, by up to 2.3 Å: in charge +6, +5 and +4, S199, O95, O160 and O183; in charge +3 and +2, S199 and O183; in charge +1, S199. The energies and levels of such a charge include that rearrangement. In charge +2 the atoms ended in different forms in HSE06 and r²SCAN, so part of their difference is one of structure. In HSE06's charge +6, +5 and +4 the stack has rebonded well beyond the defect, and an atom over 5 Å away has moved by over 1 Å. Its energy and levels include that rearrangement. In HSE06's charge +6 and +4 the whole sheet has slid along the film, as only so small a cell allows. That is in its energy. A cell of twice the area moves HSE06's energy of charge +5 by -0.69 eV and +4 by -0.30 eV, so the values aren't converged to better than that. In a cell of twice the area, charge +5 and +4 relaxed to other bonds, which is part of its change there. In HSE06's charge +6 the atoms that have moved or rebonded reach nearly or right across the cell, so that form may need its own periodic images. ", "HSE06": -0.18, "HISS": -0.25, "TASK": -0.32, "r²SCAN": -0.5}, {"member": "6.0 Å into the amorphous HfO₂ from interface 1, monolayer MoS₂ under amorphous HfO₂ (at O159, which was bonded to three Hf)", "note": "In HSE06 these two charges are never the lowest together. In HSE06 these atoms have left their sites in the clean stack, by up to 2.2 Å: in charge +6, S199 and O180; in charge +5 and +4, S199 and O186. The energies and levels of such a charge include that rearrangement. In HSE06's charge +6, +5 and +4 the stack has rebonded well beyond the defect, and an atom over 5 Å away has moved by over 1 Å. Its energy and levels include that rearrangement. In HSE06's charge +6, +5 and +4 the atoms that have moved or rebonded reach nearly or right across the cell, so that form may need its own periodic images. ", "HSE06": 1.13, "HISS": 1.26, "TASK": 0.46, "r²SCAN": 0.49}]}, {"quantity": "the level +5/+4, in eV over the valence edge of monolayer MoS₂", "methods_and_checks": ["Plane-wave PAW DFT, with waves that fade out about a cutoff of 510 eV and end at 561, the one k-point (¼, ¼, ¼) and 0.01 eV of Gaussian smearing. The meta-GGA r²SCAN and the screened hybrid HSE06 each relaxed all the atoms, at a fixed lattice. In this stack r²SCAN has rVV10 and HSE06 has D3(BJ), and the others have no dispersion. In the model that corrects for periodic images, the sheet has its bulk crystal's permittivities over one layer's spacing, and a further 0.6 Å of vacuum, with smoothed edges, parts it from the insulator on each side. That width was fitted to the far atoms' potentials in 58 charged states of such stacks with glasses, and in five with h-BN. Each cell is a periodic stack of 200 to 350 atoms or so, and a charge's images are corrected for in a model of layered dielectrics. Each charge has the lowest form that a search found near that site with the charge kept at the defect. Where a level lies outside the stack's gap, one of its charges is only metastable, and may lie several eV over a form that gives its carrier to the bands. A layer's band edges are calculated apart, in the same functional on a k-mesh, and lined up by the potential at its inner atoms. They are the bulk material's, and lack a thin layer's confinement, though a monolayer's are those of the lone sheet. A crystal's have r²SCAN's shift from spin–orbit coupling, which nothing else has, and a glass's lie in the tails of its bands. Against 10 measured levels of dangling bonds at Si and SiC under SiO₂, HSE06 was 0.58 eV off on average (28% of the gap). That failed our check, as it did no better between like cases than predicting no change. On Si its +1/0 levels were on average 0.31 eV too low (28%), and its 0/−1 levels 0.13 eV too high (12%). On SiC those of a C adatom over a second-layer C, which may not be the measured centre, were 2.01 eV too high (62%). Against 46 measured levels of main-group defects in bulk crystals, placed in the middle of such stacks' channels, HSE06 gave a value for 43, and was 0.13 eV off on average (7% of the gap). That missed our marks, but beat predicting no change between like cases. Against 24 measured levels of transition metals placed likewise, HSE06 was 0.18 eV off on average (13% of the gap). That passed our check. Against 9 measured levels in insulators, which are less surely assigned, HSE06 gave a value for 7, and was 0.54 eV off on average (8% of the insulator's calculated gap), mostly too low. That missed our marks, but beat predicting no change between like cases. Against 36 measured valence offsets at insulators, HSE06 was 0.73 eV off on average (36% of their size), mostly too low. That missed our marks, but beat predicting no change between like cases. HSE06's isotropic hyperfine couplings were a median of 22% from 9 measured ones. That missed our marks, but beat predicting no change between like cases."], "members": [{"member": "0.7 Å into the amorphous HfO₂ from interface 1, monolayer MoS₂ under amorphous HfO₂ (at O160, which was bonded to two Hf)", "note": "In HSE06 these two charges are never the lowest together. In HSE06 these atoms have left their sites in the clean stack, by up to 1.9 Å: in charge +6, S199, Hf69, Hf75, O98 and O190; in charge +5 and +4, S199, Hf69 and Hf75. The energies and levels of such a charge include that rearrangement. In charge +6 and +2 the atoms ended in different forms in HSE06 and r²SCAN, so part of their difference is one of structure. In HSE06's charge +6 and +2 the stack has rebonded well beyond the defect, and an atom over 5 Å away has moved by over 1 Å. Its energy and levels include that rearrangement. In HSE06's charge +2 and +1 the whole sheet has slid along the film, as only so small a cell allows. That is in its energy. In HSE06's charge +6, +5, +4, +2 and +1 the atoms that have moved or rebonded reach nearly or right across the cell, so that form may need its own periodic images. ", "r²SCAN": 0.04}, {"member": "1.2 Å into the amorphous HfO₂ from interface 1, monolayer MoS₂ under amorphous HfO₂ (at O124, which was bonded to three Hf)", "note": "In HSE06 these atoms have left their sites in the clean stack, by up to 2.3 Å: in charge +6, +5 and +4, S199, O95, O160 and O183; in charge +3 and +2, S199 and O183; in charge +1, S199. The energies and levels of such a charge include that rearrangement. In charge +2 the atoms ended in different forms in HSE06 and r²SCAN, so part of their difference is one of structure. In HSE06's charge +6, +5 and +4 the stack has rebonded well beyond the defect, and an atom over 5 Å away has moved by over 1 Å. Its energy and levels include that rearrangement. In HSE06's charge +6 and +4 the whole sheet has slid along the film, as only so small a cell allows. That is in its energy. A cell of twice the area moves HSE06's energy of charge +5 by -0.69 eV and +4 by -0.30 eV, so the values aren't converged to better than that. In a cell of twice the area, charge +5 and +4 relaxed to other bonds, which is part of its change there. In HSE06's charge +6 the atoms that have moved or rebonded reach nearly or right across the cell, so that form may need its own periodic images. ", "HSE06": 0.2, "HISS": 0.26, "TASK": 0.19, "r²SCAN": -0.11}, {"member": "6.0 Å into the amorphous HfO₂ from interface 1, monolayer MoS₂ under amorphous HfO₂ (at O159, which was bonded to three Hf)", "note": "In HSE06 these two charges are never the lowest together. In HSE06 these atoms have left their sites in the clean stack, by up to 2.2 Å: in charge +6, S199 and O180; in charge +5 and +4, S199 and O186. The energies and levels of such a charge include that rearrangement. In HSE06's charge +6, +5 and +4 the stack has rebonded well beyond the defect, and an atom over 5 Å away has moved by over 1 Å. Its energy and levels include that rearrangement. In HSE06's charge +6, +5 and +4 the atoms that have moved or rebonded reach nearly or right across the cell, so that form may need its own periodic images. ", "HSE06": 0.39, "HISS": 0.43, "r²SCAN": 0.18}]}, {"quantity": "the level +4/+2, in eV over the valence edge of monolayer MoS₂", "methods_and_checks": ["Plane-wave PAW DFT, with waves that fade out about a cutoff of 510 eV and end at 561, the one k-point (¼, ¼, ¼) and 0.01 eV of Gaussian smearing. The meta-GGA r²SCAN and the screened hybrid HSE06 each relaxed all the atoms, at a fixed lattice. In this stack r²SCAN has rVV10 and HSE06 has D3(BJ), and the others have no dispersion. In the model that corrects for periodic images, the sheet has its bulk crystal's permittivities over one layer's spacing, and a further 0.6 Å of vacuum, with smoothed edges, parts it from the insulator on each side. That width was fitted to the far atoms' potentials in 58 charged states of such stacks with glasses, and in five with h-BN. Each cell is a periodic stack of 200 to 350 atoms or so, and a charge's images are corrected for in a model of layered dielectrics. Each charge has the lowest form that a search found near that site with the charge kept at the defect. Where a level lies outside the stack's gap, one of its charges is only metastable, and may lie several eV over a form that gives its carrier to the bands. A layer's band edges are calculated apart, in the same functional on a k-mesh, and lined up by the potential at its inner atoms. They are the bulk material's, and lack a thin layer's confinement, though a monolayer's are those of the lone sheet. A crystal's have r²SCAN's shift from spin–orbit coupling, which nothing else has, and a glass's lie in the tails of its bands. Against 10 measured levels of dangling bonds at Si and SiC under SiO₂, HSE06 was 0.58 eV off on average (28% of the gap). That failed our check, as it did no better between like cases than predicting no change. On Si its +1/0 levels were on average 0.31 eV too low (28%), and its 0/−1 levels 0.13 eV too high (12%). On SiC those of a C adatom over a second-layer C, which may not be the measured centre, were 2.01 eV too high (62%). Against 46 measured levels of main-group defects in bulk crystals, placed in the middle of such stacks' channels, HSE06 gave a value for 43, and was 0.13 eV off on average (7% of the gap). That missed our marks, but beat predicting no change between like cases. Against 24 measured levels of transition metals placed likewise, HSE06 was 0.18 eV off on average (13% of the gap). That passed our check. Against 9 measured levels in insulators, which are less surely assigned, HSE06 gave a value for 7, and was 0.54 eV off on average (8% of the insulator's calculated gap), mostly too low. That missed our marks, but beat predicting no change between like cases. Against 36 measured valence offsets at insulators, HSE06 was 0.73 eV off on average (36% of their size), mostly too low. That missed our marks, but beat predicting no change between like cases. HSE06's isotropic hyperfine couplings were a median of 22% from 9 measured ones. That missed our marks, but beat predicting no change between like cases."], "members": [{"member": "0.7 Å into the amorphous HfO₂ from interface 1, monolayer MoS₂ under amorphous HfO₂ (at O160, which was bonded to two Hf)", "note": "In HSE06 these two charges are never the lowest together. In HSE06 these atoms have left their sites in the clean stack, by up to 1.9 Å: in charge +6, S199, Hf69, Hf75, O98 and O190; in charge +5 and +4, S199, Hf69 and Hf75. The energies and levels of such a charge include that rearrangement. In charge +6 and +2 the atoms ended in different forms in HSE06 and r²SCAN, so part of their difference is one of structure. In HSE06's charge +6 and +2 the stack has rebonded well beyond the defect, and an atom over 5 Å away has moved by over 1 Å. Its energy and levels include that rearrangement. In HSE06's charge +2 and +1 the whole sheet has slid along the film, as only so small a cell allows. That is in its energy. In HSE06's charge +6, +5, +4, +2 and +1 the atoms that have moved or rebonded reach nearly or right across the cell, so that form may need its own periodic images. ", "HSE06": 0.69, "HISS": 0.86, "TASK": 0.25}, {"member": "1.2 Å into the amorphous HfO₂ from interface 1, monolayer MoS₂ under amorphous HfO₂ (at O124, which was bonded to three Hf)", "note": "In HSE06 these atoms have left their sites in the clean stack, by up to 2.3 Å: in charge +6, +5 and +4, S199, O95, O160 and O183; in charge +3 and +2, S199 and O183; in charge +1, S199. The energies and levels of such a charge include that rearrangement. In charge +2 the atoms ended in different forms in HSE06 and r²SCAN, so part of their difference is one of structure. In HSE06's charge +6, +5 and +4 the stack has rebonded well beyond the defect, and an atom over 5 Å away has moved by over 1 Å. Its energy and levels include that rearrangement. In HSE06's charge +6 and +4 the whole sheet has slid along the film, as only so small a cell allows. That is in its energy. A cell of twice the area moves HSE06's energy of charge +5 by -0.69 eV and +4 by -0.30 eV, so the values aren't converged to better than that. In a cell of twice the area, charge +5 and +4 relaxed to other bonds, which is part of its change there. In HSE06's charge +6 the atoms that have moved or rebonded reach nearly or right across the cell, so that form may need its own periodic images. ", "HISS": 1.33, "TASK": 0.88, "r²SCAN": 0.64}, {"member": "6.0 Å into the amorphous HfO₂ from interface 1, monolayer MoS₂ under amorphous HfO₂ (at O159, which was bonded to three Hf)", "note": "In HSE06 these atoms have left their sites in the clean stack, by up to 2.2 Å: in charge +6, S199 and O180; in charge +5 and +4, S199 and O186. The energies and levels of such a charge include that rearrangement. In HSE06's charge +6, +5 and +4 the stack has rebonded well beyond the defect, and an atom over 5 Å away has moved by over 1 Å. Its energy and levels include that rearrangement. In HSE06's charge +6, +5 and +4 the atoms that have moved or rebonded reach nearly or right across the cell, so that form may need its own periodic images. ", "HSE06": 1.02, "HISS": 1.12, "TASK": 0.81, "r²SCAN": 0.55}]}, {"quantity": "the level +2/+1, in eV over the valence edge of monolayer MoS₂", "methods_and_checks": ["Plane-wave PAW DFT, with waves that fade out about a cutoff of 510 eV and end at 561, the one k-point (¼, ¼, ¼) and 0.01 eV of Gaussian smearing. The meta-GGA r²SCAN and the screened hybrid HSE06 each relaxed all the atoms, at a fixed lattice. In this stack r²SCAN has rVV10 and HSE06 has D3(BJ), and the others have no dispersion. In the model that corrects for periodic images, the sheet has its bulk crystal's permittivities over one layer's spacing, and a further 0.6 Å of vacuum, with smoothed edges, parts it from the insulator on each side. That width was fitted to the far atoms' potentials in 58 charged states of such stacks with glasses, and in five with h-BN. Each cell is a periodic stack of 200 to 350 atoms or so, and a charge's images are corrected for in a model of layered dielectrics. Each charge has the lowest form that a search found near that site with the charge kept at the defect. Where a level lies outside the stack's gap, one of its charges is only metastable, and may lie several eV over a form that gives its carrier to the bands. A layer's band edges are calculated apart, in the same functional on a k-mesh, and lined up by the potential at its inner atoms. They are the bulk material's, and lack a thin layer's confinement, though a monolayer's are those of the lone sheet. A crystal's have r²SCAN's shift from spin–orbit coupling, which nothing else has, and a glass's lie in the tails of its bands. Against 10 measured levels of dangling bonds at Si and SiC under SiO₂, HSE06 was 0.58 eV off on average (28% of the gap). That failed our check, as it did no better between like cases than predicting no change. On Si its +1/0 levels were on average 0.31 eV too low (28%), and its 0/−1 levels 0.13 eV too high (12%). On SiC those of a C adatom over a second-layer C, which may not be the measured centre, were 2.01 eV too high (62%). Against 46 measured levels of main-group defects in bulk crystals, placed in the middle of such stacks' channels, HSE06 gave a value for 43, and was 0.13 eV off on average (7% of the gap). That missed our marks, but beat predicting no change between like cases. Against 24 measured levels of transition metals placed likewise, HSE06 was 0.18 eV off on average (13% of the gap). That passed our check. Against 9 measured levels in insulators, which are less surely assigned, HSE06 gave a value for 7, and was 0.54 eV off on average (8% of the insulator's calculated gap), mostly too low. That missed our marks, but beat predicting no change between like cases. Against 36 measured valence offsets at insulators, HSE06 was 0.73 eV off on average (36% of their size), mostly too low. That missed our marks, but beat predicting no change between like cases. HSE06's isotropic hyperfine couplings were a median of 22% from 9 measured ones. That missed our marks, but beat predicting no change between like cases."], "members": [{"member": "0.7 Å into the amorphous HfO₂ from interface 1, monolayer MoS₂ under amorphous HfO₂ (at O160, which was bonded to two Hf)", "note": "In HSE06 these two charges are never the lowest together. In HSE06 these atoms have left their sites in the clean stack, by up to 1.9 Å: in charge +6, S199, Hf69, Hf75, O98 and O190; in charge +5 and +4, S199, Hf69 and Hf75. The energies and levels of such a charge include that rearrangement. In charge +6 and +2 the atoms ended in different forms in HSE06 and r²SCAN, so part of their difference is one of structure. In HSE06's charge +6 and +2 the stack has rebonded well beyond the defect, and an atom over 5 Å away has moved by over 1 Å. Its energy and levels include that rearrangement. In HSE06's charge +2 and +1 the whole sheet has slid along the film, as only so small a cell allows. That is in its energy. In HSE06's charge +6, +5, +4, +2 and +1 the atoms that have moved or rebonded reach nearly or right across the cell, so that form may need its own periodic images. ", "HSE06": 1.59, "HISS": 1.68, "r²SCAN": 1.16}, {"member": "1.2 Å into the amorphous HfO₂ from interface 1, monolayer MoS₂ under amorphous HfO₂ (at O124, which was bonded to three Hf)", "note": "In HSE06 these two charges are never the lowest together. In HSE06 these atoms have left their sites in the clean stack, by up to 2.3 Å: in charge +6, +5 and +4, S199, O95, O160 and O183; in charge +3 and +2, S199 and O183; in charge +1, S199. The energies and levels of such a charge include that rearrangement. In charge +2 the atoms ended in different forms in HSE06 and r²SCAN, so part of their difference is one of structure. In HSE06's charge +6, +5 and +4 the stack has rebonded well beyond the defect, and an atom over 5 Å away has moved by over 1 Å. Its energy and levels include that rearrangement. In HSE06's charge +6 and +4 the whole sheet has slid along the film, as only so small a cell allows. That is in its energy. A cell of twice the area moves HSE06's energy of charge +5 by -0.69 eV and +4 by -0.30 eV, so the values aren't converged to better than that. In a cell of twice the area, charge +5 and +4 relaxed to other bonds, which is part of its change there. In HSE06's charge +6 the atoms that have moved or rebonded reach nearly or right across the cell, so that form may need its own periodic images. ", "HISS": 1.7, "TASK": 0.78, "r²SCAN": 1.06}, {"member": "2.6 Å into the amorphous HfO₂ from interface 1, monolayer MoS₂ under amorphous HfO₂ (at O166, which was bonded to three Hf)", "note": "In HSE06 these two charges are never the lowest together. In r²SCAN charge +6 lies 0.72 eV lower, by its relaxation alone, once the defect has moved to a site nearby, which isn't counted here. In HSE06 these atoms have left their sites in the clean stack, by up to 3.1 Å: in charge +6, S199, Hf75 and O95; in charge +4, +3 and +2, S199 and Hf75; in charge +1, Hf75. The energies and levels of such a charge include that rearrangement. ", "HSE06": 1.94, "HISS": 2.17, "TASK": 1.56, "r²SCAN": 1.33}, {"member": "6.0 Å into the amorphous HfO₂ from interface 1, monolayer MoS₂ under amorphous HfO₂ (at O159, which was bonded to three Hf)", "note": "In HSE06 these two charges are never the lowest together. In HSE06 these atoms have left their sites in the clean stack, by up to 2.2 Å: in charge +6, S199 and O180; in charge +5 and +4, S199 and O186. The energies and levels of such a charge include that rearrangement. In HSE06's charge +6, +5 and +4 the stack has rebonded well beyond the defect, and an atom over 5 Å away has moved by over 1 Å. Its energy and levels include that rearrangement. In HSE06's charge +6, +5 and +4 the atoms that have moved or rebonded reach nearly or right across the cell, so that form may need its own periodic images. ", "HSE06": 1.64, "HISS": 1.78, "TASK": 1.37, "r²SCAN": 1.12}]}, {"quantity": "the level +2/0, in eV over the valence edge of monolayer MoS₂", "methods_and_checks": ["Plane-wave PAW DFT, with waves that fade out about a cutoff of 510 eV and end at 561, the one k-point (¼, ¼, ¼) and 0.01 eV of Gaussian smearing. The meta-GGA r²SCAN and the screened hybrid HSE06 each relaxed all the atoms, at a fixed lattice. In this stack r²SCAN has rVV10 and HSE06 has D3(BJ), and the others have no dispersion. In the model that corrects for periodic images, the sheet has its bulk crystal's permittivities over one layer's spacing, and a further 0.6 Å of vacuum, with smoothed edges, parts it from the insulator on each side. That width was fitted to the far atoms' potentials in 58 charged states of such stacks with glasses, and in five with h-BN. Each cell is a periodic stack of 200 to 350 atoms or so, and a charge's images are corrected for in a model of layered dielectrics. Each charge has the lowest form that a search found near that site with the charge kept at the defect. Where a level lies outside the stack's gap, one of its charges is only metastable, and may lie several eV over a form that gives its carrier to the bands. A layer's band edges are calculated apart, in the same functional on a k-mesh, and lined up by the potential at its inner atoms. They are the bulk material's, and lack a thin layer's confinement, though a monolayer's are those of the lone sheet. A crystal's have r²SCAN's shift from spin–orbit coupling, which nothing else has, and a glass's lie in the tails of its bands. Against 10 measured levels of dangling bonds at Si and SiC under SiO₂, HSE06 was 0.58 eV off on average (28% of the gap). That failed our check, as it did no better between like cases than predicting no change. On Si its +1/0 levels were on average 0.31 eV too low (28%), and its 0/−1 levels 0.13 eV too high (12%). On SiC those of a C adatom over a second-layer C, which may not be the measured centre, were 2.01 eV too high (62%). Against 46 measured levels of main-group defects in bulk crystals, placed in the middle of such stacks' channels, HSE06 gave a value for 43, and was 0.13 eV off on average (7% of the gap). That missed our marks, but beat predicting no change between like cases. Against 24 measured levels of transition metals placed likewise, HSE06 was 0.18 eV off on average (13% of the gap). That passed our check. Against 9 measured levels in insulators, which are less surely assigned, HSE06 gave a value for 7, and was 0.54 eV off on average (8% of the insulator's calculated gap), mostly too low. That missed our marks, but beat predicting no change between like cases. Against 36 measured valence offsets at insulators, HSE06 was 0.73 eV off on average (36% of their size), mostly too low. That missed our marks, but beat predicting no change between like cases. HSE06's isotropic hyperfine couplings were a median of 22% from 9 measured ones. That missed our marks, but beat predicting no change between like cases."], "members": [{"member": "0.7 Å into the amorphous HfO₂ from interface 1, monolayer MoS₂ under amorphous HfO₂ (at O160, which was bonded to two Hf)", "note": "In HSE06 these atoms have left their sites in the clean stack, by up to 1.9 Å: in charge +6, S199, Hf69, Hf75, O98 and O190; in charge +5 and +4, S199, Hf69 and Hf75. The energies and levels of such a charge include that rearrangement. In charge +6 and +2 the atoms ended in different forms in HSE06 and r²SCAN, so part of their difference is one of structure. In HSE06's charge +6 and +2 the stack has rebonded well beyond the defect, and an atom over 5 Å away has moved by over 1 Å. Its energy and levels include that rearrangement. In HSE06's charge +2 and +1 the whole sheet has slid along the film, as only so small a cell allows. That is in its energy. In HSE06's charge +6, +5, +4, +2 and +1 the atoms that have moved or rebonded reach nearly or right across the cell, so that form may need its own periodic images. ", "HSE06": 1.19, "HISS": 1.26, "TASK": 1.14, "r²SCAN": 0.86}, {"member": "1.2 Å into the amorphous HfO₂ from interface 1, monolayer MoS₂ under amorphous HfO₂ (at O124, which was bonded to three Hf)", "note": "In HSE06 these atoms have left their sites in the clean stack, by up to 2.3 Å: in charge +6, +5 and +4, S199, O95, O160 and O183; in charge +3 and +2, S199 and O183; in charge +1, S199. The energies and levels of such a charge include that rearrangement. In charge +2 the atoms ended in different forms in HSE06 and r²SCAN, so part of their difference is one of structure. In HSE06's charge +6, +5 and +4 the stack has rebonded well beyond the defect, and an atom over 5 Å away has moved by over 1 Å. Its energy and levels include that rearrangement. In HSE06's charge +6 and +4 the whole sheet has slid along the film, as only so small a cell allows. That is in its energy. A cell of twice the area moves HSE06's energy of charge +5 by -0.69 eV and +4 by -0.30 eV, so the values aren't converged to better than that. In a cell of twice the area, charge +5 and +4 relaxed to other bonds, which is part of its change there. In HSE06's charge +6 the atoms that have moved or rebonded reach nearly or right across the cell, so that form may need its own periodic images. ", "HSE06": 1.09, "HISS": 1.22, "TASK": 0.64, "r²SCAN": 0.72}, {"member": "6.0 Å into the amorphous HfO₂ from interface 1, monolayer MoS₂ under amorphous HfO₂ (at O159, which was bonded to three Hf)", "note": "In HSE06 these atoms have left their sites in the clean stack, by up to 2.2 Å: in charge +6, S199 and O180; in charge +5 and +4, S199 and O186. The energies and levels of such a charge include that rearrangement. In HSE06's charge +6, +5 and +4 the stack has rebonded well beyond the defect, and an atom over 5 Å away has moved by over 1 Å. Its energy and levels include that rearrangement. In HSE06's charge +6, +5 and +4 the atoms that have moved or rebonded reach nearly or right across the cell, so that form may need its own periodic images. ", "HSE06": 1.03, "HISS": 1.16, "TASK": 0.72, "r²SCAN": 0.65}], "agreement": {"margin": 0.05, "HISS against HSE06": {"on_each_member's_sign": {"agree": 3, "disagree": 0}, "on_each_pair's_order": {"agree": 2, "disagree": 0, "too_close_to_tell": 1}, "mean_difference": 0.11, "mean_absolute_difference_as_percent_of_the_mean_size": 10.0, "mean_absolute_difference_in_changes_between_members_as_percent_of_their_mean_size": 37.5}, "TASK against HSE06": {"on_each_member's_sign": {"agree": 3, "disagree": 0}, "on_each_pair's_order": {"agree": 2, "disagree": 1}, "mean_difference": -0.27, "mean_absolute_difference_as_percent_of_the_mean_size": 24.5, "mean_absolute_difference_in_changes_between_members_as_percent_of_their_mean_size": 250.0}, "r²SCAN against HSE06": {"on_each_member's_sign": {"agree": 3, "disagree": 0}, "on_each_pair's_order": {"agree": 3, "disagree": 0}, "mean_difference": -0.36, "mean_absolute_difference_as_percent_of_the_mean_size": 32.6, "mean_absolute_difference_in_changes_between_members_as_percent_of_their_mean_size": 31.3}}}, {"quantity": "the level +1/0, in eV over the valence edge of monolayer MoS₂", "methods_and_checks": ["Plane-wave PAW DFT, with waves that fade out about a cutoff of 510 eV and end at 561, the one k-point (¼, ¼, ¼) and 0.01 eV of Gaussian smearing. The meta-GGA r²SCAN and the screened hybrid HSE06 each relaxed all the atoms, at a fixed lattice. In this stack r²SCAN has rVV10 and HSE06 has D3(BJ), and the others have no dispersion. In the model that corrects for periodic images, the sheet has its bulk crystal's permittivities over one layer's spacing, and a further 0.6 Å of vacuum, with smoothed edges, parts it from the insulator on each side. That width was fitted to the far atoms' potentials in 58 charged states of such stacks with glasses, and in five with h-BN. Each cell is a periodic stack of 200 to 350 atoms or so, and a charge's images are corrected for in a model of layered dielectrics. Each charge has the lowest form that a search found near that site with the charge kept at the defect. Where a level lies outside the stack's gap, one of its charges is only metastable, and may lie several eV over a form that gives its carrier to the bands. A layer's band edges are calculated apart, in the same functional on a k-mesh, and lined up by the potential at its inner atoms. They are the bulk material's, and lack a thin layer's confinement, though a monolayer's are those of the lone sheet. A crystal's have r²SCAN's shift from spin–orbit coupling, which nothing else has, and a glass's lie in the tails of its bands. Against 10 measured levels of dangling bonds at Si and SiC under SiO₂, HSE06 was 0.58 eV off on average (28% of the gap). That failed our check, as it did no better between like cases than predicting no change. On Si its +1/0 levels were on average 0.31 eV too low (28%), and its 0/−1 levels 0.13 eV too high (12%). On SiC those of a C adatom over a second-layer C, which may not be the measured centre, were 2.01 eV too high (62%). Against 46 measured levels of main-group defects in bulk crystals, placed in the middle of such stacks' channels, HSE06 gave a value for 43, and was 0.13 eV off on average (7% of the gap). That missed our marks, but beat predicting no change between like cases. Against 24 measured levels of transition metals placed likewise, HSE06 was 0.18 eV off on average (13% of the gap). That passed our check. Against 9 measured levels in insulators, which are less surely assigned, HSE06 gave a value for 7, and was 0.54 eV off on average (8% of the insulator's calculated gap), mostly too low. That missed our marks, but beat predicting no change between like cases. Against 36 measured valence offsets at insulators, HSE06 was 0.73 eV off on average (36% of their size), mostly too low. That missed our marks, but beat predicting no change between like cases. HSE06's isotropic hyperfine couplings were a median of 22% from 9 measured ones. That missed our marks, but beat predicting no change between like cases."], "members": [{"member": "0.7 Å into the amorphous HfO₂ from interface 1, monolayer MoS₂ under amorphous HfO₂ (at O160, which was bonded to two Hf)", "note": "In HSE06 these two charges are never the lowest together. In HSE06 these atoms have left their sites in the clean stack, by up to 1.9 Å: in charge +6, S199, Hf69, Hf75, O98 and O190; in charge +5 and +4, S199, Hf69 and Hf75. The energies and levels of such a charge include that rearrangement. In charge +6 and +2 the atoms ended in different forms in HSE06 and r²SCAN, so part of their difference is one of structure. In HSE06's charge +6 and +2 the stack has rebonded well beyond the defect, and an atom over 5 Å away has moved by over 1 Å. Its energy and levels include that rearrangement. In HSE06's charge +2 and +1 the whole sheet has slid along the film, as only so small a cell allows. That is in its energy. In HSE06's charge +6, +5, +4, +2 and +1 the atoms that have moved or rebonded reach nearly or right across the cell, so that form may need its own periodic images. ", "HSE06": 0.78, "TASK": 0.75, "r²SCAN": 0.56}, {"member": "1.2 Å into the amorphous HfO₂ from interface 1, monolayer MoS₂ under amorphous HfO₂ (at O124, which was bonded to three Hf)", "note": "In HSE06 these two charges are never the lowest together. In HSE06 these atoms have left their sites in the clean stack, by up to 2.3 Å: in charge +6, +5 and +4, S199, O95, O160 and O183; in charge +3 and +2, S199 and O183; in charge +1, S199. The energies and levels of such a charge include that rearrangement. In charge +2 the atoms ended in different forms in HSE06 and r²SCAN, so part of their difference is one of structure. In HSE06's charge +6, +5 and +4 the stack has rebonded well beyond the defect, and an atom over 5 Å away has moved by over 1 Å. Its energy and levels include that rearrangement. In HSE06's charge +6 and +4 the whole sheet has slid along the film, as only so small a cell allows. That is in its energy. A cell of twice the area moves HSE06's energy of charge +5 by -0.69 eV and +4 by -0.30 eV, so the values aren't converged to better than that. In a cell of twice the area, charge +5 and +4 relaxed to other bonds, which is part of its change there. In HSE06's charge +6 the atoms that have moved or rebonded reach nearly or right across the cell, so that form may need its own periodic images. ", "HSE06": 0.66, "HISS": 0.74, "TASK": 0.5, "r²SCAN": 0.39}, {"member": "2.6 Å into the amorphous HfO₂ from interface 1, monolayer MoS₂ under amorphous HfO₂ (at O166, which was bonded to three Hf)", "note": "In HSE06 these two charges are never the lowest together. In r²SCAN charge +6 lies 0.72 eV lower, by its relaxation alone, once the defect has moved to a site nearby, which isn't counted here. In HSE06 these atoms have left their sites in the clean stack, by up to 3.1 Å: in charge +6, S199, Hf75 and O95; in charge +4, +3 and +2, S199 and Hf75; in charge +1, Hf75. The energies and levels of such a charge include that rearrangement. ", "HSE06": 0.08, "HISS": -0.03, "TASK": -0.3, "r²SCAN": -0.15}, {"member": "6.0 Å into the amorphous HfO₂ from interface 1, monolayer MoS₂ under amorphous HfO₂ (at O159, which was bonded to three Hf)", "note": "In HSE06 these two charges are never the lowest together. In HSE06 these atoms have left their sites in the clean stack, by up to 2.2 Å: in charge +6, S199 and O180; in charge +5 and +4, S199 and O186. The energies and levels of such a charge include that rearrangement. In HSE06's charge +6, +5 and +4 the stack has rebonded well beyond the defect, and an atom over 5 Å away has moved by over 1 Å. Its energy and levels include that rearrangement. In HSE06's charge +6, +5 and +4 the atoms that have moved or rebonded reach nearly or right across the cell, so that form may need its own periodic images. ", "HSE06": 0.43, "HISS": 0.53, "TASK": 0.07, "r²SCAN": 0.18}]}, {"quantity": "the formation energy of charge +6, in eV, with atoms exchanged with their elements and the Fermi level at the valence edge of monolayer MoS₂"}, {"quantity": "the formation energy of charge +5, in eV, with atoms exchanged with their elements and the Fermi level at the valence edge of monolayer MoS₂"}, {"quantity": "the formation energy of charge +4, in eV, with atoms exchanged with their elements and the Fermi level at the valence edge of monolayer MoS₂"}, {"quantity": "the formation energy of charge +2, in eV, with atoms exchanged with their elements and the Fermi level at the valence edge of monolayer MoS₂"}, {"quantity": "the formation energy of charge +1, in eV, with atoms exchanged with their elements and the Fermi level at the valence edge of monolayer MoS₂"}, {"quantity": "the formation energy of charge 0, in eV, with atoms exchanged with their elements"}, {"quantity": "the level +4/+3, in eV over the valence edge of monolayer MoS₂", "methods_and_checks": ["Plane-wave PAW DFT, with waves that fade out about a cutoff of 510 eV and end at 561, the one k-point (¼, ¼, ¼) and 0.01 eV of Gaussian smearing. The meta-GGA r²SCAN and the screened hybrid HSE06 each relaxed all the atoms, at a fixed lattice. In this stack r²SCAN has rVV10 and HSE06 has D3(BJ), and the others have no dispersion. In the model that corrects for periodic images, the sheet has its bulk crystal's permittivities over one layer's spacing, and a further 0.6 Å of vacuum, with smoothed edges, parts it from the insulator on each side. That width was fitted to the far atoms' potentials in 58 charged states of such stacks with glasses, and in five with h-BN. Each cell is a periodic stack of 200 to 350 atoms or so, and a charge's images are corrected for in a model of layered dielectrics. Each charge has the lowest form that a search found near that site with the charge kept at the defect. Where a level lies outside the stack's gap, one of its charges is only metastable, and may lie several eV over a form that gives its carrier to the bands. A layer's band edges are calculated apart, in the same functional on a k-mesh, and lined up by the potential at its inner atoms. They are the bulk material's, and lack a thin layer's confinement, though a monolayer's are those of the lone sheet. A crystal's have r²SCAN's shift from spin–orbit coupling, which nothing else has, and a glass's lie in the tails of its bands. Against 10 measured levels of dangling bonds at Si and SiC under SiO₂, HSE06 was 0.58 eV off on average (28% of the gap). That failed our check, as it did no better between like cases than predicting no change. On Si its +1/0 levels were on average 0.31 eV too low (28%), and its 0/−1 levels 0.13 eV too high (12%). On SiC those of a C adatom over a second-layer C, which may not be the measured centre, were 2.01 eV too high (62%). Against 46 measured levels of main-group defects in bulk crystals, placed in the middle of such stacks' channels, HSE06 gave a value for 43, and was 0.13 eV off on average (7% of the gap). That missed our marks, but beat predicting no change between like cases. Against 24 measured levels of transition metals placed likewise, HSE06 was 0.18 eV off on average (13% of the gap). That passed our check. Against 9 measured levels in insulators, which are less surely assigned, HSE06 gave a value for 7, and was 0.54 eV off on average (8% of the insulator's calculated gap), mostly too low. That missed our marks, but beat predicting no change between like cases. Against 36 measured valence offsets at insulators, HSE06 was 0.73 eV off on average (36% of their size), mostly too low. That missed our marks, but beat predicting no change between like cases. HSE06's isotropic hyperfine couplings were a median of 22% from 9 measured ones. That missed our marks, but beat predicting no change between like cases."], "members": [{"member": "1.2 Å into the amorphous HfO₂ from interface 1, monolayer MoS₂ under amorphous HfO₂ (at O124, which was bonded to three Hf)", "note": "In HSE06 these two charges are never the lowest together. In HSE06 these atoms have left their sites in the clean stack, by up to 2.3 Å: in charge +6, +5 and +4, S199, O95, O160 and O183; in charge +3 and +2, S199 and O183; in charge +1, S199. The energies and levels of such a charge include that rearrangement. In charge +2 the atoms ended in different forms in HSE06 and r²SCAN, so part of their difference is one of structure. In HSE06's charge +6, +5 and +4 the stack has rebonded well beyond the defect, and an atom over 5 Å away has moved by over 1 Å. Its energy and levels include that rearrangement. In HSE06's charge +6 and +4 the whole sheet has slid along the film, as only so small a cell allows. That is in its energy. A cell of twice the area moves HSE06's energy of charge +5 by -0.69 eV and +4 by -0.30 eV, so the values aren't converged to better than that. In a cell of twice the area, charge +5 and +4 relaxed to other bonds, which is part of its change there. In HSE06's charge +6 the atoms that have moved or rebonded reach nearly or right across the cell, so that form may need its own periodic images. ", "HSE06": 1.94, "HISS": 2.17, "TASK": 1.76}, {"member": "2.6 Å into the amorphous HfO₂ from interface 1, monolayer MoS₂ under amorphous HfO₂ (at O166, which was bonded to three Hf)", "note": "In HSE06 these two charges are never the lowest together. In r²SCAN charge +6 lies 0.72 eV lower, by its relaxation alone, once the defect has moved to a site nearby, which isn't counted here. In HSE06 these atoms have left their sites in the clean stack, by up to 3.1 Å: in charge +6, S199, Hf75 and O95; in charge +4, +3 and +2, S199 and Hf75; in charge +1, Hf75. The energies and levels of such a charge include that rearrangement. ", "HSE06": 2.18, "HISS": 2.36, "TASK": 2.0, "r²SCAN": 1.62}], "agreement": {"margin": 0.05, "HISS against HSE06": {"on_each_member's_sign": {"agree": 2, "disagree": 0}, "on_each_pair's_order": {"agree": 1, "disagree": 0}, "mean_difference": 0.205, "mean_absolute_difference_as_percent_of_the_mean_size": 10.0, "mean_absolute_difference_in_changes_between_members_as_percent_of_their_mean_size": 20.8}, "TASK against HSE06": {"on_each_member's_sign": {"agree": 2, "disagree": 0}, "on_each_pair's_order": {"agree": 1, "disagree": 0}, "mean_difference": -0.18, "mean_absolute_difference_as_percent_of_the_mean_size": 8.7, "mean_absolute_difference_in_changes_between_members_as_percent_of_their_mean_size": 0.0}}}, {"quantity": "the level +4/0, in eV over the valence edge of monolayer MoS₂", "methods_and_checks": ["Plane-wave PAW DFT, with waves that fade out about a cutoff of 510 eV and end at 561, the one k-point (¼, ¼, ¼) and 0.01 eV of Gaussian smearing. The meta-GGA r²SCAN and the screened hybrid HSE06 each relaxed all the atoms, at a fixed lattice. In this stack r²SCAN has rVV10 and HSE06 has D3(BJ), and the others have no dispersion. In the model that corrects for periodic images, the sheet has its bulk crystal's permittivities over one layer's spacing, and a further 0.6 Å of vacuum, with smoothed edges, parts it from the insulator on each side. That width was fitted to the far atoms' potentials in 58 charged states of such stacks with glasses, and in five with h-BN. Each cell is a periodic stack of 200 to 350 atoms or so, and a charge's images are corrected for in a model of layered dielectrics. Each charge has the lowest form that a search found near that site with the charge kept at the defect. Where a level lies outside the stack's gap, one of its charges is only metastable, and may lie several eV over a form that gives its carrier to the bands. A layer's band edges are calculated apart, in the same functional on a k-mesh, and lined up by the potential at its inner atoms. They are the bulk material's, and lack a thin layer's confinement, though a monolayer's are those of the lone sheet. A crystal's have r²SCAN's shift from spin–orbit coupling, which nothing else has, and a glass's lie in the tails of its bands. Against 10 measured levels of dangling bonds at Si and SiC under SiO₂, HSE06 was 0.58 eV off on average (28% of the gap). That failed our check, as it did no better between like cases than predicting no change. On Si its +1/0 levels were on average 0.31 eV too low (28%), and its 0/−1 levels 0.13 eV too high (12%). On SiC those of a C adatom over a second-layer C, which may not be the measured centre, were 2.01 eV too high (62%). Against 46 measured levels of main-group defects in bulk crystals, placed in the middle of such stacks' channels, HSE06 gave a value for 43, and was 0.13 eV off on average (7% of the gap). That missed our marks, but beat predicting no change between like cases. Against 24 measured levels of transition metals placed likewise, HSE06 was 0.18 eV off on average (13% of the gap). That passed our check. Against 9 measured levels in insulators, which are less surely assigned, HSE06 gave a value for 7, and was 0.54 eV off on average (8% of the insulator's calculated gap), mostly too low. That missed our marks, but beat predicting no change between like cases. Against 36 measured valence offsets at insulators, HSE06 was 0.73 eV off on average (36% of their size), mostly too low. That missed our marks, but beat predicting no change between like cases. HSE06's isotropic hyperfine couplings were a median of 22% from 9 measured ones. That missed our marks, but beat predicting no change between like cases."], "members": [{"member": "1.2 Å into the amorphous HfO₂ from interface 1, monolayer MoS₂ under amorphous HfO₂ (at O124, which was bonded to three Hf)", "note": "In HSE06 these atoms have left their sites in the clean stack, by up to 2.3 Å: in charge +6, +5 and +4, S199, O95, O160 and O183; in charge +3 and +2, S199 and O183; in charge +1, S199. The energies and levels of such a charge include that rearrangement. In charge +2 the atoms ended in different forms in HSE06 and r²SCAN, so part of their difference is one of structure. In HSE06's charge +6, +5 and +4 the stack has rebonded well beyond the defect, and an atom over 5 Å away has moved by over 1 Å. Its energy and levels include that rearrangement. In HSE06's charge +6 and +4 the whole sheet has slid along the film, as only so small a cell allows. That is in its energy. A cell of twice the area moves HSE06's energy of charge +5 by -0.69 eV and +4 by -0.30 eV, so the values aren't converged to better than that. In a cell of twice the area, charge +5 and +4 relaxed to other bonds, which is part of its change there. In HSE06's charge +6 the atoms that have moved or rebonded reach nearly or right across the cell, so that form may need its own periodic images. ", "HSE06": 1.12, "HISS": 1.27, "TASK": 0.76, "r²SCAN": 0.68}, {"member": "2.6 Å into the amorphous HfO₂ from interface 1, monolayer MoS₂ under amorphous HfO₂ (at O166, which was bonded to three Hf)", "note": "In r²SCAN charge +6 lies 0.72 eV lower, by its relaxation alone, once the defect has moved to a site nearby, which isn't counted here. In HSE06 these atoms have left their sites in the clean stack, by up to 3.1 Å: in charge +6, S199, Hf75 and O95; in charge +4, +3 and +2, S199 and Hf75; in charge +1, Hf75. The energies and levels of such a charge include that rearrangement. ", "HSE06": 1.24, "HISS": 1.33, "TASK": 0.94, "r²SCAN": 0.81}], "agreement": {"margin": 0.05, "HISS against HSE06": {"on_each_member's_sign": {"agree": 2, "disagree": 0}, "on_each_pair's_order": {"agree": 1, "disagree": 0}, "mean_difference": 0.12, "mean_absolute_difference_as_percent_of_the_mean_size": 10.2, "mean_absolute_difference_in_changes_between_members_as_percent_of_their_mean_size": 50.0}, "TASK against HSE06": {"on_each_member's_sign": {"agree": 2, "disagree": 0}, "on_each_pair's_order": {"agree": 1, "disagree": 0}, "mean_difference": -0.33, "mean_absolute_difference_as_percent_of_the_mean_size": 28.0, "mean_absolute_difference_in_changes_between_members_as_percent_of_their_mean_size": 50.0}, "r²SCAN against HSE06": {"on_each_member's_sign": {"agree": 2, "disagree": 0}, "on_each_pair's_order": {"agree": 1, "disagree": 0}, "mean_difference": -0.435, "mean_absolute_difference_as_percent_of_the_mean_size": 36.9, "mean_absolute_difference_in_changes_between_members_as_percent_of_their_mean_size": 8.3}}}, {"quantity": "the level +3/+2, in eV over the valence edge of monolayer MoS₂", "methods_and_checks": ["Plane-wave PAW DFT, with waves that fade out about a cutoff of 510 eV and end at 561, the one k-point (¼, ¼, ¼) and 0.01 eV of Gaussian smearing. The meta-GGA r²SCAN and the screened hybrid HSE06 each relaxed all the atoms, at a fixed lattice. In this stack r²SCAN has rVV10 and HSE06 has D3(BJ), and the others have no dispersion. In the model that corrects for periodic images, the sheet has its bulk crystal's permittivities over one layer's spacing, and a further 0.6 Å of vacuum, with smoothed edges, parts it from the insulator on each side. That width was fitted to the far atoms' potentials in 58 charged states of such stacks with glasses, and in five with h-BN. Each cell is a periodic stack of 200 to 350 atoms or so, and a charge's images are corrected for in a model of layered dielectrics. Each charge has the lowest form that a search found near that site with the charge kept at the defect. Where a level lies outside the stack's gap, one of its charges is only metastable, and may lie several eV over a form that gives its carrier to the bands. A layer's band edges are calculated apart, in the same functional on a k-mesh, and lined up by the potential at its inner atoms. They are the bulk material's, and lack a thin layer's confinement, though a monolayer's are those of the lone sheet. A crystal's have r²SCAN's shift from spin–orbit coupling, which nothing else has, and a glass's lie in the tails of its bands. Against 10 measured levels of dangling bonds at Si and SiC under SiO₂, HSE06 was 0.58 eV off on average (28% of the gap). That failed our check, as it did no better between like cases than predicting no change. On Si its +1/0 levels were on average 0.31 eV too low (28%), and its 0/−1 levels 0.13 eV too high (12%). On SiC those of a C adatom over a second-layer C, which may not be the measured centre, were 2.01 eV too high (62%). Against 46 measured levels of main-group defects in bulk crystals, placed in the middle of such stacks' channels, HSE06 gave a value for 43, and was 0.13 eV off on average (7% of the gap). That missed our marks, but beat predicting no change between like cases. Against 24 measured levels of transition metals placed likewise, HSE06 was 0.18 eV off on average (13% of the gap). That passed our check. Against 9 measured levels in insulators, which are less surely assigned, HSE06 gave a value for 7, and was 0.54 eV off on average (8% of the insulator's calculated gap), mostly too low. That missed our marks, but beat predicting no change between like cases. Against 36 measured valence offsets at insulators, HSE06 was 0.73 eV off on average (36% of their size), mostly too low. That missed our marks, but beat predicting no change between like cases. HSE06's isotropic hyperfine couplings were a median of 22% from 9 measured ones. That missed our marks, but beat predicting no change between like cases."], "members": [{"member": "1.2 Å into the amorphous HfO₂ from interface 1, monolayer MoS₂ under amorphous HfO₂ (at O124, which was bonded to three Hf)", "note": "In HSE06 these two charges are never the lowest together. In HSE06 these atoms have left their sites in the clean stack, by up to 2.3 Å: in charge +6, +5 and +4, S199, O95, O160 and O183; in charge +3 and +2, S199 and O183; in charge +1, S199. The energies and levels of such a charge include that rearrangement. In charge +2 the atoms ended in different forms in HSE06 and r²SCAN, so part of their difference is one of structure. In HSE06's charge +6, +5 and +4 the stack has rebonded well beyond the defect, and an atom over 5 Å away has moved by over 1 Å. Its energy and levels include that rearrangement. In HSE06's charge +6 and +4 the whole sheet has slid along the film, as only so small a cell allows. That is in its energy. A cell of twice the area moves HSE06's energy of charge +5 by -0.69 eV and +4 by -0.30 eV, so the values aren't converged to better than that. In a cell of twice the area, charge +5 and +4 relaxed to other bonds, which is part of its change there. In HSE06's charge +6 the atoms that have moved or rebonded reach nearly or right across the cell, so that form may need its own periodic images. ", "HSE06": 0.36, "TASK": -0.01}, {"member": "2.6 Å into the amorphous HfO₂ from interface 1, monolayer MoS₂ under amorphous HfO₂ (at O166, which was bonded to three Hf)", "note": "In HSE06 these two charges are never the lowest together. In r²SCAN charge +6 lies 0.72 eV lower, by its relaxation alone, once the defect has moved to a site nearby, which isn't counted here. In HSE06 these atoms have left their sites in the clean stack, by up to 3.1 Å: in charge +6, S199, Hf75 and O95; in charge +4, +3 and +2, S199 and Hf75; in charge +1, Hf75. The energies and levels of such a charge include that rearrangement. ", "HSE06": 0.74, "HISS": 0.81, "TASK": 0.49, "r²SCAN": 0.43}]}, {"quantity": "the formation energy of charge +3, in eV, with atoms exchanged with their elements and the Fermi level at the valence edge of monolayer MoS₂"}, {"quantity": "the level +6/+4, in eV over the valence edge of monolayer MoS₂", "methods_and_checks": ["Plane-wave PAW DFT, with waves that fade out about a cutoff of 510 eV and end at 561, the one k-point (¼, ¼, ¼) and 0.01 eV of Gaussian smearing. The meta-GGA r²SCAN and the screened hybrid HSE06 each relaxed all the atoms, at a fixed lattice. In this stack r²SCAN has rVV10 and HSE06 has D3(BJ), and the others have no dispersion. In the model that corrects for periodic images, the sheet has its bulk crystal's permittivities over one layer's spacing, and a further 0.6 Å of vacuum, with smoothed edges, parts it from the insulator on each side. That width was fitted to the far atoms' potentials in 58 charged states of such stacks with glasses, and in five with h-BN. Each cell is a periodic stack of 200 to 350 atoms or so, and a charge's images are corrected for in a model of layered dielectrics. Each charge has the lowest form that a search found near that site with the charge kept at the defect. Where a level lies outside the stack's gap, one of its charges is only metastable, and may lie several eV over a form that gives its carrier to the bands. A layer's band edges are calculated apart, in the same functional on a k-mesh, and lined up by the potential at its inner atoms. They are the bulk material's, and lack a thin layer's confinement, though a monolayer's are those of the lone sheet. A crystal's have r²SCAN's shift from spin–orbit coupling, which nothing else has, and a glass's lie in the tails of its bands. Against 10 measured levels of dangling bonds at Si and SiC under SiO₂, HSE06 was 0.58 eV off on average (28% of the gap). That failed our check, as it did no better between like cases than predicting no change. On Si its +1/0 levels were on average 0.31 eV too low (28%), and its 0/−1 levels 0.13 eV too high (12%). On SiC those of a C adatom over a second-layer C, which may not be the measured centre, were 2.01 eV too high (62%). Against 46 measured levels of main-group defects in bulk crystals, placed in the middle of such stacks' channels, HSE06 gave a value for 43, and was 0.13 eV off on average (7% of the gap). That missed our marks, but beat predicting no change between like cases. Against 24 measured levels of transition metals placed likewise, HSE06 was 0.18 eV off on average (13% of the gap). That passed our check. Against 9 measured levels in insulators, which are less surely assigned, HSE06 gave a value for 7, and was 0.54 eV off on average (8% of the insulator's calculated gap), mostly too low. That missed our marks, but beat predicting no change between like cases. Against 36 measured valence offsets at insulators, HSE06 was 0.73 eV off on average (36% of their size), mostly too low. That missed our marks, but beat predicting no change between like cases. HSE06's isotropic hyperfine couplings were a median of 22% from 9 measured ones. That missed our marks, but beat predicting no change between like cases."], "members": [{"member": "2.6 Å into the amorphous HfO₂ from interface 1, monolayer MoS₂ under amorphous HfO₂ (at O166, which was bonded to three Hf)", "note": "In r²SCAN charge +6 lies 0.72 eV lower, by its relaxation alone, once the defect has moved to a site nearby, which isn't counted here. In HSE06 these atoms have left their sites in the clean stack, by up to 3.1 Å: in charge +6, S199, Hf75 and O95; in charge +4, +3 and +2, S199 and Hf75; in charge +1, Hf75. The energies and levels of such a charge include that rearrangement. ", "HSE06": 0.5, "HISS": 0.6, "TASK": 0.36, "r²SCAN": 0.0}, {"member": "6.0 Å into the amorphous HfO₂ from interface 1, monolayer MoS₂ under amorphous HfO₂ (at O159, which was bonded to three Hf)", "note": "In HSE06 these atoms have left their sites in the clean stack, by up to 2.2 Å: in charge +6, S199 and O180; in charge +5 and +4, S199 and O186. The energies and levels of such a charge include that rearrangement. In HSE06's charge +6, +5 and +4 the stack has rebonded well beyond the defect, and an atom over 5 Å away has moved by over 1 Å. Its energy and levels include that rearrangement. In HSE06's charge +6, +5 and +4 the atoms that have moved or rebonded reach nearly or right across the cell, so that form may need its own periodic images. ", "HSE06": 0.76, "TASK": 0.4, "r²SCAN": 0.33}]}]}